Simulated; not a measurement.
{"formula": "Ga2AsP", "space_group": "I-42d", "property": "point defect", "of": {"defect": "Ho on Ga's site"}, "method": {"name": "HSE06 supercell at one k-point, with the atoms held where r²SCAN left them after a search in PBEsol, and corrected for its size, with the 4f electrons of Ho held in the core, as many as Ho³⁺ has", "program": "VASP 6.6.1, with our DFT code for the band gap and the permittivities, and pydefect 0.10.1 for the correction", "known_error": "This sort of defect wasn't checked systematically, but donors' levels deeper than 0.1 eV were 0.3 eV from measured ones on average, and anion vacancies' 0.5 eV; any level at which the 4f shell of Ho gains or loses an electron is missing, and so is any charge that needs one."}, "notes": ["Charges from +2 to −4 were calculated, in a supercell of 48 atoms whose images lie 10.4 Å apart. There, at one mean-value k-point, away from Γ, VASP relaxed 27 defect structures with PBEsol, and then, with r²SCAN, the best at each charge that the defect held. A relaxation stops, often at its first step in the second functional, once it is predicted to gain under 4 meV more in the first or 8 meV in the second, and that gain is counted. One that runs out of steps may have up to 50 meV left. The size correction (after Kumagai and Oba) uses a static permittivity of 12.3 to 12.4 by axis.", "The 4f electrons of Ho are held in the core, so any band edge, level or trapping that they would bring is left out.", "An electron that might trap itself beside it wasn't sought. Only the nearest neighbours are listed, so longer bonds may be left out.", "The remaining notes are on the crystal's structure and ground state.", "The gap in r²SCAN is typically 20 to 30% too narrow, by our tests."], "structure": {"cell": {"a": 5.558, "c": 11.104}, "sites": [["Ga", "8d", 0.2621, 0.25, 0.125], ["As", "4a", 0, 0, 0], ["P", "4b", 0, 0, 0.5]], "relaxed_in": "r²SCAN", "starting_structure": "a calculated one from the Alexandria database"}, "values": {"host_band_gap_eV": 2.05, "stable_charges": [0], "transition_levels": []}, "ground_state": {"method": "r²SCAN", "program": "our DFT code", "energy_above_hull_meV_per_atom": 3, "magnetic_order": "none"}, "notes_on_the_results": {"notes": ["VASP then ran HSE06 on three of the defect's structures and on the perfect cell, with the atoms held. Those are the states that were stable in r²SCAN or might become so, and the hybrid hasn't tested any other charge. The valence-band top is the perfect cell's highest level, moved by r²SCAN's step from its k-point to the true top, and the gap of 2.1 eV is HSE06's by our DFT code.", "The defect is neutral at every Fermi level, with no level found in the gap. No positive state was found to be stable in the gap. No negative state was found to be stable in the gap (though the crossing (0/−1) lies only 0.29 eV inside the conduction band).", "Counting from the valence-band top, the study from r²SCAN's energies, in the same gap, has no level in the gap.", "At a charge of 0, it has 2 P at 2.63 Å and 2 As at 2.70 Å, where Ga had 2 P at 2.37 Å and 2 As at 2.45 Å.", "The remaining notes are on the crystal's structure and ground state.", "An estimate puts this formula's other structure higher. It rests on a stored DFT result in our DFT code's r²SCAN+rVV10, shifted by a fit to the scale of our DFT code's r²SCAN. Only the shift depends on a structure that a learned potential relaxed."]}, "run_times": {"this_property": ["Our DFT code, r²SCAN single point (8 atoms, 75 k-points): 8 s on 4 vCPUs (Intel Xeon).", "Our DFT code, HSE06 single point with band energies (8 atoms, 75 k-points, bands at 3 k-points): 26 s on 16 vCPUs (AMD EPYC).", "Our DFT code, r²SCAN single point with band energies (8 atoms, 147 k-points, bands at 4 k-points): 10 s on 4 vCPUs (Intel Xeon).", "Our DFT code, r²SCAN DFPT Γ-point phonons, permittivity and Born charges with their ground state (8 atoms, 5×5×5 k-mesh, 8×8×8 k-mesh for the density and further k-points of its own for the field's response): 42 s on 16 vCPUs (AMD EPYC).", "pydefect, finite-size charge corrections, 30 runs: 2 to 5 s each on 4 vCPUs, summing to 84 s.", "Its runs, timed or not, include those on the perfect crystal, and the semilocal search for the defect's structures."]}}